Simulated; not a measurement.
{"step": "Al(CH3CH(CH2)CH3)Cl2* → AlCl2* + CH3CH(CH2)CH3*", "abbreviations": {"CH3CH(CH2)CH3": "isobutyl, C4H9"}, "face": "η₂-CuAl(001)", "about": "Part of a network of reactions for the thermal atomic layer deposition of CuAl on itself. The slab was cut from the crystal at rev-vdW-DF2's lattice (a = 12.064, b = 4.085, c = 6.914 Å), and is 11.3 Å thick, with its lowest 70% of atoms held and Al and Cu outermost. That cell is monoclinic, with β = 124.9°. In rev-vdW-DF2 it had the lowest surface energy of 43 endings of 6 low-index faces that aren't polar, each in its smallest cell, at chemical potentials midway between those of the film's equilibria with its two neighbouring solids. In rev-vdW-DF2's tests of this slab with Cl, CO and an adatom, a finer k-mesh than the energies' moved an energy of adsorption by up to 0.02 eV (1.6%), a wider cell (where the site was the same) by 0.01 eV (1.1%), and more held layers by 0.05 eV (3.6%), where the percentages are of those energies' mean size. The film is taken to be this form of the crystal, though it may grow in another, or be amorphous.", "method": "Plane-wave PAW DFT in our DFT code. rev-vdW-DF2 made the structures and vibrations, from starts that learned potentials proposed, and r²SCAN+rVV10, optB88-vdW and RPBE are single points on those structures. optB88-vdW is close kin to rev-vdW-DF2, so their agreement shows little, and RPBE has no dispersion, so it binds large fragments too weakly. A star marks what is adsorbed. Each fragment is alone in its cell on a clean face, where a film that grows is crowded and rough. Energies are electronic, with no zero-point energy unless they say so. The slab is Al60Cu55, with its lowest 80 atoms held, in a cell of 1.23 nm² by 30 Å, with a dipole correction. Its k-mesh is 2×2 shifted for structures and 3×3 shifted for energies, which are extrapolated from a Gaussian smearing of 0.2 eV. Each energy had a search for lower electronic states. rev-vdW-DF2's also tested for a magnet, and the other methods have spin only where it found one. Wavenumbers are with the slab held still, so by the reduced mass the stretch of a bond to one of its atoms is too low, by up to about half where that atom is much the lighter. Reactants and products are each at their lowest found, and apart, from runs that aren't among those timed here. Free molecules and solids were relaxed in rev-vdW-DF2 too, in cells and meshes of their own, and each method has one cutoff for them and the slab. Atoms count as bonded within 1.22 times the sum of their covalent radii plus 0.1 Å, and hollows of different stacking aren't told apart.", "search": "The learned potential PET-MAD began 18 scans and 40 guesses with the bonds half made, and refined the lowest, which it also tried at 24 other places. Another learned potential climbed from 32 copies of the lowest tops. DFT tried 4 of the lowest paths, and a lower one may exist. Moves between sites and conformers are taken to be faster than the step. One calculator jumped between all these structures, which is the likely cause of any warning on its trajectory's energy.", "known_errors": ["Against 15 barriers of small molecules on Ru, Rh, Ir and NiAl, derived from measurements (three are those of functionals that match molecular beams, one of them RPBE), the mean absolute error was 0.41 eV (46% of the mean size) in rev-vdW-DF2, 0.50 (55%) in r²SCAN+rVV10, 0.35 (39%) in optB88-vdW and 0.16 (18%) in RPBE. On average rev-vdW-DF2 put the 7 from the gas 0.56 eV (77%) too low, the 5 splittings on the surface 0.29 eV (31%) too low and the 3 recombinations 0.28 eV (22%) too high. In rev-vdW-DF2, 29 differences between them of over 0.2 eV (0.87 on average) were 58% off, and 86% had the right sign. So rev-vdW-DF2 missed our pass mark (0.2 eV and 25%, with differences under 50% off and 85% right in sign). RPBE met it. Trends between faces are barely tested. No measured case had a halogen, a precursor or a large ligand, or was on Mo or a silicide.", "In all 26 whole reactions that were checked against tabulated enthalpies (of metal halides, carbonyls and RuO₄), all four methods put the way from the gaseous precursor to the film too far uphill, by a mean 1.6 to 1.9 eV a molecule (47% to 57% of the mean size). Their spread doesn't show this error, and how it's shared among the steps is unknown.", "A random 162 steps were searched again on PET-MAD alone, about three times as hard and from another seed. In rev-vdW-DF2 its top was over 0.1 eV lower (about 14% of a typical barrier) in 24, and that much higher in 11. Only 10 of the lower ones were converged saddles that lead to the products, and those were at most 0.5 eV lower.", "As a test of the program alone, VASP made r²SCAN+rVV10 single points on the same structures for 1099 steps of smaller fragments without spin. Its barriers differed from our DFT code's by a mean 0.004 eV (0.6% of their mean size), and by at most 0.03."], "outcome": "The top is a saddle that was converged on DFT's forces, with a negative curvature along its mode. DFT relaxations from its two sides gave the structures before and after it. Those could stop at 0.05 eV/Å, so either may be a shelf and no true minimum.", "top_above_the_reactants_eV": {"rev-vdW-DF2": 0.59, "r²SCAN+rVV10": 0.68, "optB88-vdW": 0.58, "RPBE": 0.69, "range": "0.11 eV, 17% of their mean size (0.10 eV without RPBE)"}, "top_above_the_free_molecule_eV": {"rev-vdW-DF2": -1.64, "r²SCAN+rVV10": -1.72, "optB88-vdW": -1.75, "RPBE": -0.44, "range": "1.31 eV, 94% of their mean size (0.11 eV without RPBE)", "signs": "agree"}, "reaction_energy_eV": {"rev-vdW-DF2": 0.24, "r²SCAN+rVV10": 0.35, "optB88-vdW": 0.24, "RPBE": 0.4, "range": "0.16 eV, 52% of their mean size (0.11 eV without RPBE)", "signs": "agree"}, "rates": {"about": "By transition-state theory, at kT/h over the highest in free energy of the top and the two sides, with no tunnelling, diffusion or count of equivalent paths. Where two fragments meet, a constant is per site, and is to be multiplied by both coverages. The adsorbate's atoms vibrate harmonically on a rigid slab, with imaginary modes and those under 50 cm⁻¹ raised to that, which understates the entropy of what is loosely bound.", "°C": [200, 300, 400], "forward": {"rev-vdW-DF2_zero_point_change_to_the_top_eV": -0.04, "rev-vdW-DF2_prefactor_over_the_top_at_300_°C_per_s": "4.7e+12", "log10_rate_constant_per_s": {"rev-vdW-DF2": [6.7, 7.8, 8.5], "r²SCAN+rVV10": [5.8, 7.0, 7.9], "optB88-vdW": [6.8, 7.9, 8.6], "RPBE": [5.7, 7.0, 7.8], "range": [1.1, 0.9, 0.8], "range_without_RPBE": [1.0, 0.9, 0.7]}}, "backward": {"rev-vdW-DF2_zero_point_change_to_the_top_eV": -0.01, "rev-vdW-DF2_prefactor_over_the_top_at_300_°C_per_s": "6.6e+12", "log10_rate_constant_per_s": {"rev-vdW-DF2": [9.1, 9.8, 10.2], "r²SCAN+rVV10": [9.4, 10.0, 10.4], "optB88-vdW": [9.2, 9.9, 10.3], "RPBE": [9.8, 10.3, 10.7], "range": [0.7, 0.5, 0.5], "range_without_RPBE": [0.3, 0.2, 0.2]}}, "from_the_gas": {"about": "Of an ideal gas that is trapped at every collision, and then either leaves or takes this step, on 15 sites a nm².", "collisions_per_site_and_s_at_10_Pa": [6500.0, 5900.0, 5400.0], "log10_chance_per_collision": {"rev-vdW-DF2": [0.0, 0.0, 0.0], "r²SCAN+rVV10": [0.0, 0.0, 0.0], "optB88-vdW": [0.0, 0.0, 0.0], "RPBE": [-1.1, -1.8, -2.2], "range": [1.1, 1.8, 2.2], "range_without_RPBE": [0.0, 0.0, 0.0]}}}, "in_rev-vdW-DF2": {"apart": {"Al(CH3CH(CH2)CH3)Cl2*": "Al to 2 Al and 1 Cu; Cl to 1 Al (×2)", "AlCl2*": "Al to 3 Al and 2 Cu; Cl to 1 Al (×2)", "CH3CH(CH2)CH3*": "C to 1 Al"}, "along_the_path": {"before": {"eV_against_the_top_on_the_structures_mesh": -0.07, "parting_Al1–C2_Å": 2.22, "bonded": "Al to 2 Al and 1 Cu; C to 1 Al; Cl to 1 Al"}, "top": {"eV_against_the_top_on_the_structures_mesh": 0.0, "parting_Al1–C2_Å": 2.8, "bonded": "Al to 2 Al and 1 Cu; C to 1 Al; Cl to 1 Al"}, "after": {"eV_against_the_top_on_the_structures_mesh": -0.02, "parting_Al1–C2_Å": 3.3, "bonded": "Al to 2 Al and 1 Cu; C to 1 Al; Cl to 1 Al"}}, "at_the_top": {"bonds_to_the_slab_Å": {"Al1–Cu(s)": [2.29], "Al1–Al(s)": [3.01, 3.05], "C2–Al(s)": [2.06], "Cl16–Al(s)": [2.46]}, "own_bonds_Å": {"C2–C5": 1.54, "C5–C7": 1.53, "C5–C11": 1.53, "Al1–Cl15": 2.13, "Al1–Cl16": 2.3}, "bader_charge_e": -0.58, "bader_charges_e": {"Al1": 1.88, "C2": -0.67, "C5": 0.08, "C7": 0.01, "C11": 0.02, "Cl15": -0.81, "Cl16": -0.87}, "work_function_eV": {"clean": 4.09, "with_it": 4.41}, "d_band_centre_of_the_bonded_atoms_when_clean_eV": -3.45, "largest_move_of_a_slab_atom_Å": 0.56, "wavenumbers_cm-1": "41i 44 46 52 66 76 98 109 135 154 157 201 235 239 293 340 358 394 516 521 598 796 887 929 939 997 1039 1147 1151 1210 1258 1274 1343 1349 1366 1424 1431 1443 1447 2676 2814 2901 2909 2923 2967 2992 2995 2996", "structure_Å": "Al1 0.00 0.00 2.15; C2 0.78 -2.69 2.23; H3 -0.25 -3.09 2.17; H4 0.74 -1.95 3.06; C5 1.72 -3.79 2.76; H6 1.98 -4.46 1.90; C7 3.04 -3.21 3.27; H8 2.85 -2.57 4.15; H9 3.74 -4.00 3.57; H10 3.53 -2.58 2.51; C11 1.04 -4.67 3.81; H12 1.72 -5.46 4.17; H13 0.14 -5.15 3.40; H14 0.74 -4.06 4.68; Cl15 0.77 0.66 4.02; Cl16 -2.20 -0.57 2.44; Al(s) 1.23 -2.05 0.33; Al(s) -2.21 0.04 0.05; Cu(s) 0.30 0.31 -0.10"}}, "notes": ["No barrier was sought between the gas and its adsorbed state."], "run_times": ["a search for a fragment's poses with the learned potential PET-MAD (131 atoms): 1,134 s on 16 vCPUs (AMD EPYC).", "a search for a step's saddles with the learned potential PET-MAD (131 atoms): 1,400 s on 16 vCPUs (AMD EPYC).", "rev-vdW-DF2 search for a saddle and its ends in our DFT code, with the learned potential PET-MAD choosing the steps, 2 runs (131 atoms): 749 to 1,124 s each on 16 vCPUs (Intel Xeon).", "rev-vdW-DF2 relaxation of a slab in our DFT code (115 atoms): 109 s on 16 vCPUs (Intel Xeon).", "rev-vdW-DF2 single point on a slab in our DFT code, with a search for lower electronic states, 3 runs (115 to 131 atoms): 36 to 534 s each on 16 vCPUs (AMD EPYC).", "r²SCAN+rVV10 single point on a slab in our DFT code, with a search for lower electronic states, 2 runs (115 to 131 atoms): 228 to 272 s each on 16 vCPUs (AMD EPYC).", "optB88-vdW single point on a slab in our DFT code, with a search for lower electronic states, 2 runs (115 to 131 atoms): 135 to 166 s each on 16 vCPUs (Intel Xeon).", "RPBE single point on a slab in our DFT code, with a search for lower electronic states, 2 runs (115 to 131 atoms): 66 to 85 s each on 16 vCPUs (AMD EPYC).", "searches for saddles and their ends with a learned potential, and not DFT (131 atoms): 39 s on one shared H100.", "rev-vdW-DF2 force constants of an adsorbate by finite differences in our DFT code, 3 runs (131 atoms): 657 to 2,336 s each on 16 vCPUs (AMD EPYC, Intel Xeon)."]}